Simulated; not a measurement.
{"property": "segregation of a dopant, solute or vacancy to a planar fault", "host": "Re", "host_structure": "hcp", "fault": "I2 stacking fault on (0 0 0 1)", "guest": "Pt on a site of Re", "series": ["Guests on sites of Re at the I2 stacking fault on (0 0 0 1) in hcp Re"], "definition": "A segregation energy is that of the cell with the guest at a site, less that with it at the reference, 12.3 Å from the fault's middle. A negative one means that the fault binds the guest.", "method": "r²SCAN, with plane waves and PAW, in a fixed periodic cell of 144 sites, in which the faults lie 27 Å apart and the guest 9.6 Å from its images. The learned potential PET-MAD, which knows no charge, relaxed 15 starts, with the guest or its neighbours pushed off each site. r²SCAN relaxed every atom, from each ideal site, keeping each start's symmetry. The plane waves faded out smoothly about a cutoff of 570 eV, with Gaussian smearing of 0.2 eV, and energies are taken to zero width. It was relaxed on 4×4×1 k-points, and its energy is on 7×7×2. The DFT code's search for lower electronic states ran on each final structure, on the coarser mesh, and included magnetic ones. PBEsol and RPBE repeated the main sites as single points on r²SCAN's structures, at 330 and 330 eV. The structures were scaled by 0.997 for PBEsol and 1.009 for RPBE, which brings the pure host to that functional's own volume. There is no spin–orbit coupling, and no vibration or temperature. Neighbours are listed out to 3.34 Å, or to 1.22 times the nearest one's distance if that is more.", "known_errors": "No segregation energy has been checked directly. The changes that they imply in an intrinsic fault's energy missed their check against four measured alloys of Cu and Ag, with 5 to 10% of solute: all fell, as measured, but the median error was 75% (8 mJ/m²), and the three of Cu fell too far. Wider or longer cells, or denser k-meshes, moved the energies of ten substitutional solutes in nonmagnetic elemental metals by 0.005 eV (5%) on average, and at most by 0.02. Larger cells weren't tried in compounds. A search with three times the starts and no symmetry changed one of 13 cases drawn at random, none of them an interstitial, by over 0.01 eV. That was Ni in TiN, by 0.06, which can leave its site in several directions. A metal's expansion is an estimate, corrected by the finer mesh's stress and a guessed stiffness, and can differ by 0.05 Å from its relaxed structure's.", "segregation_energy_on_the_site_nearest_the_fault's_middle_eV": {"r2SCAN": 0.31, "PBEsol": 0.282, "RPBE": 0.266}, "agreement": "The methods agree on the sign. They span 0.044, or 15% of their mean size.", "lowest_site_near_the_fault": {"height_ang": -5.58, "segregation_energy_eV": {"r2SCAN": 0.01, "PBEsol": 0.014, "RPBE": 0.011}}, "sites": [{"height_ang": -1.11, "segregation_energy_eV": {"r2SCAN": 0.31, "PBEsol": 0.282, "RPBE": 0.266}, "r2SCAN": {"without_the_guest": {"stacking": "cubic", "neighbours_ang": "3 Re at 2.731, 9 Re at 2.759", "bader_charge_e": -0.03}, "neighbours_ang": "3 Re at 2.751, 3 Re at 2.756, 6 Re at 2.762", "move_off_the_site_ang": 0.02, "bader_charge_e": -0.87, "segregation_on_the_coarser_mesh_eV": 0.335}}, {"height_ang": -3.36, "segregation_energy_eV": {"r2SCAN": 0.134, "PBEsol": 0.126, "RPBE": 0.115}, "r2SCAN": {"without_the_guest": {"stacking": "hexagonal", "neighbours_ang": "3 Re at 2.728, 9 Re at 2.759", "bader_charge_e": 0.03}, "neighbours_ang": "3 Re at 2.722, 3 Re at 2.753, 6 Re at 2.770", "move_off_the_site_ang": 0.0, "bader_charge_e": -0.86, "segregation_on_the_coarser_mesh_eV": 0.162}}, {"height_ang": -5.58, "segregation_energy_eV": {"r2SCAN": 0.01, "PBEsol": 0.014, "RPBE": 0.011}, "r2SCAN": {"without_the_guest": {"stacking": "hexagonal", "neighbours_ang": "3 Re at 2.728, 3 Re at 2.749, 6 Re at 2.759", "bader_charge_e": 0.0}, "neighbours_ang": "3 Re at 2.732, 3 Re at 2.746, 6 Re at 2.764", "move_off_the_site_ang": 0.0, "bader_charge_e": -0.89, "segregation_on_the_coarser_mesh_eV": 0.033}}, {"height_ang": -10.04, "segregation_energy_eV": {"r2SCAN": 0.005}, "r2SCAN": {"without_the_guest": {"stacking": "hexagonal", "neighbours_ang": "3 Re at 2.735, 3 Re at 2.747, 6 Re at 2.759", "bader_charge_e": 0.0}, "neighbours_ang": "1 Re at 2.732, 3 Re at 2.738, 2 Re at 2.743, 6 Re at 2.763", "move_off_the_site_ang": 0.0, "bader_charge_e": -0.89, "segregation_on_the_coarser_mesh_eV": 0.016}}, {"height_ang": -12.28, "role": "the reference", "stands_at_eV": 0.0, "r2SCAN": {"without_the_guest": {"stacking": "hexagonal", "neighbours_ang": "3 Re at 2.735, 3 Re at 2.747, 6 Re at 2.759", "bader_charge_e": 0.0}, "neighbours_ang": "2 Re at 2.735, 4 Re at 2.740, 6 Re at 2.764", "move_off_the_site_ang": 0.01, "bader_charge_e": -0.89}}], "change_in_the_fault's_energy_for_each_percent_of_those_sites_mJ_per_m2": {"about": "It's an estimate for dilute guests spread at random, with no segregation. One part sums the energies on the 6 atomic planes of Re nearest the fault, and is uncertain by about 0.7, from the reference alone. The other is from the clean fault's energies in the DFT code under biaxial strains of ±2%, as each per cent changes the lattice by −0.005%, taken as alike along all axes.", "r2SCAN": 22.1, "its_parts": {"from_the_sites": 22.1, "from_the_lattice": 0.0}}, "relaxation_volume_at_the_reference_from_the_cell's_pressure_r2SCAN_ang3": -0.2, "clean_fault_r2SCAN": {"energy_mJ_per_m2": 201, "expansion_along_the_normal_ang": 0.01, "volume_for_each_site_ang3": 14.71}, "perfect_crystal_r2SCAN": {"space_group": "P6_3/mmc (194)", "unstrained_cell_to_which_the_indices_refer": {"a_ang": 2.759, "b_ang": 2.759, "c_ang": 4.461, "alpha": 90.0, "beta": 90.0, "gamma": 120.0}, "bulk_modulus_at_fixed_shape_and_sites_GPa": 387}, "structures_r2SCAN": {"about": "The atoms are those nearest the guest, in Å from it, with z along the fault's normal.", "cell_ang": [[8.276, -4.778, 0.0], [0.0, 9.557, 0.0], [-1.379, -0.796, 26.776]], "at_a_height_of_-1.11_ang": ["Pt 0.000 0.000 0.000", "Re -1.380 -0.797 -2.239", "Re 0.003 1.598 -2.240", "Re 1.386 -0.796 -2.240", "Re 0.001 -1.593 2.248", "Re -1.379 0.797 2.248", "Re 1.383 0.798 2.249", "Re 1.382 -2.391 0.010", "Re -1.379 2.392 0.010", "Re 1.379 2.393 0.008", "Re 2.762 -0.002 0.008", "Re -1.384 -2.391 0.008", "Re -2.762 -0.003 0.008", "Re 0.003 -3.199 -2.227", "Re -2.769 1.602 -2.227", "Re -2.765 -1.596 2.242", "Re 2.767 -1.595 2.243", "Re 0.002 3.194 2.243", "Re 2.776 1.603 -2.228", "Re -0.002 -0.001 -4.478", "Re -1.383 -0.798 4.482", "Re -0.003 1.594 4.490", "Re 1.379 -0.799 4.490", "Re -1.375 3.987 -2.226", "Re 2.765 -3.184 -2.226", "Re 4.142 -0.798 -2.226", "Re 1.380 3.986 -2.226", "Re -1.382 -3.980 2.239", "Re 1.382 -3.979 2.240", "Re -4.137 0.793 2.239"], "at_the_reference": ["Pt 0.000 0.000 0.000", "Re 1.376 0.794 -2.224", "Re 1.378 0.796 2.226", "Re -0.006 -1.599 -2.223", "Re -1.387 0.794 -2.223", "Re -0.005 -1.600 2.226", "Re -1.388 0.796 2.226", "Re 1.358 -2.406 -0.007", "Re -1.405 2.379 -0.007", "Re -1.357 -2.408 -0.007", "Re -2.764 0.029 -0.007", "Re 1.407 2.379 -0.007", "Re 2.764 0.029 -0.007", "Re 2.765 -1.602 2.232", "Re -0.005 3.196 2.232", "Re 2.765 -1.603 -2.232", "Re -0.005 3.196 -2.232", "Re -2.775 -1.602 2.233", "Re -2.777 -1.604 -2.233", "Re -0.001 -0.001 4.482", "Re 0.000 0.000 -4.508", "Re 2.750 3.181 -2.228", "Re 4.130 0.791 -2.228", "Re -4.121 -2.379 0.000", "Re 0.001 4.760 -0.001", "Re 4.123 -2.379 -0.001", "Re 1.376 -3.981 2.229", "Re 1.374 -3.981 -2.230", "Re -2.759 3.182 2.229", "Re -2.761 3.180 -2.230"]}, "run_times": ["r²SCAN relaxation of the perfect crystal, in the DFT code (2 atoms): 23 s on 8 vCPUs (AMD EPYC).", "r²SCAN relaxation of a fault, with single points of it and of the perfect crystal, in the DFT code (12 atoms): 305 s on 16 vCPUs (AMD EPYC).", "a search of a guest's sites and forms on the learned potential PET-MAD (144 atoms): 52 s on 16 vCPUs (Intel Xeon).", "r²SCAN runs of the wide cell without a guest, in the DFT code, 2 runs (144 atoms): 164 to 672 s each on 16 vCPUs (AMD EPYC).", "r²SCAN relaxation and single point of a guest at one site, in the DFT code, 4 runs (144 atoms): 1,820 to 2,467 s each on 32 vCPUs (AMD EPYC, Intel Xeon).", "r²SCAN relaxation and single point of a guest at one site, in the DFT code (144 atoms): 76 s on one H100.", "PBEsol search for the perfect crystal's volume, in the DFT code (2 atoms): 11 s on 8 vCPUs (AMD EPYC).", "PBEsol single points on r²SCAN's structures, in the DFT code, 4 runs (144 atoms): 1,326 to 1,469 s each on 16 vCPUs (AMD EPYC 9755, Intel Xeon 6975P-C).", "RPBE search for the perfect crystal's volume, in the DFT code (2 atoms): 14 s on 8 vCPUs (AMD EPYC).", "RPBE single points on r²SCAN's structures, in the DFT code, 4 runs (144 atoms): 1,088 to 1,984 s each on 16 vCPUs (AMD EPYC 9755, Intel Xeon, Intel Xeon 6975P-C)."]}